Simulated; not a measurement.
{"reaction": "MoF6 + NH3 → MoF5(NH2) + HF", "what": "Exchange of F in molybdenum hexafluoride with NH3, in the gas", "ligands": {"NH2": "amido"}, "about": "Each species is calculated as one uncharged molecule in vacuum, in its lowest form found, whatever its form in a real solid, liquid or vapour. Molecules are chosen to fill series, and some have never been made.", "series": ["Exchange of F in MF6 with NH3, in the gas", "Exchange of X in MoX6 with NH3, in the gas", "Exchange of F in MoF6 with a co-reactant, in the gas"], "method": {"program": "The DFT code, in Gaussian basis sets, with all electrons and scalar relativity (X2C).", "structures": "Shapes, conformers and spins were searched with the learned potential OrbMol-v2. The lowest few of each spin were then relaxed in PBE0-D3(BJ), which also gave the harmonic vibrations. That used x2c-TZVPPall on C and H, and the energies' basis on other atoms.", "energies": "Single points on those structures, each with a search for lower electronic states, in x2c-TZVPPall (quadruple zeta from K on) with added diffuse functions, and with no counterpoise correction. Open shells are unrestricted, and so is a singlet where that lowers it. Each species has the spin that is lowest in ωB97M-V, which is the main method. ωB97M(2) is a double hybrid.", "CCSD(T)": "On restricted Hartree–Fock orbitals, in x2c-TZVPPall, plus MP2's change on going to x2c-QZVPPall with added diffuse functions. Hf to Hg instead have cc-pwCVTZ-PP and cc-pwCVQZ-PP, with core potentials. The valence is correlated, with any shells just under it, and the rest is frozen. It isn't extrapolated to a complete basis.", "thermal_terms": "An ideal gas at 1 bar, of rigid rotors with PBE0-D3(BJ)'s unscaled harmonic vibrations. The entropy of modes under about 100 cm⁻¹ is damped by Grimme's formula. Only one conformer counts, so entropies and free energies of floppy molecules are rough. All the methods share these terms, and the spin–orbit shift.", "charges_and_bond_orders": "Intrinsic charges and spin populations come from the DFT code's own form of intrinsic atomic orbitals, and bond orders are Wiberg–Mayer indices in similar orbitals.", "spin_orbit_coupling": "Its shift is that of self-consistent two-component PBE0, in a triple-zeta basis with spin–orbit core potentials on heavy atoms. A light degenerate radical has its first-order lowering instead, and a free F, Cl or Br atom has its hydride's shift plus that lowering (an atom's from the DFT code's built-in PBE atom)."}, "check_against_measurements": "This reaction counts as unchecked, as the check had too few cases like it. On 30 measured exchange enthalpies (nearly all the mean, per ligand, of replacing all of a centre's halides, methyls or hydrides with HF or water), ωB97M-V is off by a mean of 5 kJ/mol (11%), and passes the marks that were set beforehand.", "check_of_the_search": "Of 139 random reactions that were searched again, with 2.5 times the effort and other random starts, 0 of 263 species and 2 of 32 saddles came out over 4 kJ/mol lower. The largest fall in a barrier was 41 kJ/mol (13%). The reaction enthalpies moved by a mean of 0.1 kJ/mol (0.04%). That leaves out 1 whose repeat hadn't ended.", "products_less_reactants": {"enthalpy_at_298_K_kJ_per_mol": {"ωB97M-V": 30.5, "PBE0-D3(BJ)": 25.1, "r²SCAN-D4": 39.5, "ωB97M(2)": 29.1, "CCSD(T)": 9.5}, "agreement": "The 5 values agree on its sign. They span 30 kJ/mol, or 98% of ωB97M-V's.", "its_parts_kJ_per_mol": {"ωB97M-V electronic energy": 33.0, "spin–orbit shift": -0.1, "PBE0-D3(BJ) zero-point energy": -2.1, "heating to 298 K": -0.4}, "PBE0-D3(BJ)_entropy_at_298_K_J_per_mol_K": 10, "ωB97M-V_Gibbs_energy_at_1_bar_kJ_per_mol": {"298 K": 27, "500 K": 25, "700 K": 22}, "D3(BJ)_dispersion's_part_of_PBE0's_value_kJ_per_mol": -3.8}, "barrier": {"path": "One step, in the reactant's spin, in which one molecule of the co-reactant binds to the centre, and passes a hydrogen to the leaving ligand's donor atom. No other mechanism was searched, and one may be faster. Any complex of the two reactants isn't calculated here. Where a Lewis acid meets a base such as NH3 or H2O, the barrier from their complex can be higher by 100 kJ/mol or more.", "search": "It's the lowest found in 16 tries with the learned potential OrbMol-v2, refined in PBE0-D3(BJ). It was followed downhill to both sides in PBE0-D3(BJ) too.", "check_against_measurements": "This kind of step is unchecked, as the check had no such case. A check on 9 measured activation energies (of β-hydride elimination from alkyls of B, Al and Ga, and of the decay of SiH4, Si2H6 and GeH4) missed its marks, as only 5 gave a saddle in PBE0. With ωB97M-V added for such saddles, 9 of the same cases give one, and ωB97M-V is off by a mean of 10 kJ/mol (6.3%), and most on Si2H6, whose saddle lies under its products. Its changes between like molecules are 83% off, and too few are clear for a verdict.", "from_the_separate_reactants_to_the_saddle_without_tunnelling": {"enthalpy_at_298_K_kJ_per_mol": {"ωB97M-V": 69.4, "PBE0-D3(BJ)": 66.0, "r²SCAN-D4": 64.7, "ωB97M(2)": 76.9, "CCSD(T)": 65.7}, "agreement": "The 5 values agree on its sign. They span 12 kJ/mol, or 18% of ωB97M-V's.", "its_parts_kJ_per_mol": {"ωB97M-V electronic energy": 70.7, "spin–orbit shift": -0.1, "PBE0-D3(BJ) zero-point energy": 6.0, "heating to 298 K": -7.2}, "PBE0-D3(BJ)_entropy_at_298_K_J_per_mol_K": -144, "ωB97M-V_Gibbs_energy_at_1_bar_kJ_per_mol": {"298 K": 112, "500 K": 141, "700 K": 170}, "D3(BJ)_dispersion's_part_of_PBE0's_value_kJ_per_mol": -7.5}, "saddle_in_PBE0-D3(BJ)": {"imaginary_wavenumber_cm⁻¹": 192, "breaking": [{"bond": "N–H", "length_Å": 1.492, "order": 0.28}, {"bond": "Mo–F", "length_Å": 2.449, "order": 0.17}], "forming": [{"bond": "F–H", "length_Å": 1.004, "order": 0.51}, {"bond": "Mo–N", "length_Å": 2.055, "order": 0.78}], "moving_hydrogen's_intrinsic_charge_e": 0.43, "centre's_intrinsic_charge_e": 2.27, "atoms_Å": "Mo 0.000 0.000 0.000; F -0.847 -1.464 -0.696; F 1.495 -0.963 -0.385; F 1.875 1.538 -0.341; F -1.510 -0.129 1.048; F 0.790 0.149 1.641; F -0.196 0.664 -1.686; N -0.342 2.000 0.325; H 1.101 2.102 -0.042; H -0.998 2.394 -0.338; H -0.654 2.174 1.273"}}, "rates": {"method": "Transition-state theory for this one path, with no tunnelling or recrossing, for a free precursor molecule in 100 Pa of the co-reactant. It's capped where the step or its reverse would outrun the collisions of hard spheres 5 Å across. Where the two bind by over about 90 kJ/mol, most of the precursor can be held as their complex, and reacts more slowly than this. It's the forward rate alone, in the high-pressure limit, so a small molecule at a reactor's pressure can be far slower, and a surface far faster. The rates aren't checked against measurements, and an error of 10 kJ/mol changes one 8-fold at 300 °C. The methods share their entropies, whose error can be tenfold too, and isn't in the spread.", "200 °C": {"log10_of_the_rate_per_s": {"ωB97M-V": -5.2, "PBE0-D3(BJ)": -4.8, "r²SCAN-D4": -4.7, "ωB97M(2)": -6.0, "CCSD(T)": -4.8}, "spread_across_methods_in_powers_of_ten": 1.3, "in_ωB97M-V": {"set_by": "the saddle", "ΔH_kJ_per_mol": 69, "log10_of_the_prefactor_of_exp(−ΔH/RT)_per_s": 2.4}}, "300 °C": {"log10_of_the_rate_per_s": {"ωB97M-V": -3.8, "PBE0-D3(BJ)": -3.5, "r²SCAN-D4": -3.4, "ωB97M(2)": -4.5, "CCSD(T)": -3.4}, "spread_across_methods_in_powers_of_ten": 1.1, "in_ωB97M-V": {"set_by": "the saddle", "ΔH_kJ_per_mol": 69, "log10_of_the_prefactor_of_exp(−ΔH/RT)_per_s": 2.5}}, "400 °C": {"log10_of_the_rate_per_s": {"ωB97M-V": -2.8, "PBE0-D3(BJ)": -2.5, "r²SCAN-D4": -2.4, "ωB97M(2)": -3.3, "CCSD(T)": -2.5}, "spread_across_methods_in_powers_of_ten": 0.9, "in_ωB97M-V": {"set_by": "the saddle", "ΔH_kJ_per_mol": 70, "log10_of_the_prefactor_of_exp(−ΔH/RT)_per_s": 2.7}}}, "species": [{"species": "MoF6", "name": "molybdenum hexafluoride", "formula": "F6Mo", "spin": "singlet", "starts_relaxed": {"by the learned potential": 16, "by DFT, until clearly higher": 3}, "in_PBE0-D3(BJ)": {"bonds_to_the_centre": [{"ligand": "F", "count": 6, "distances_Å": {"Mo–F": 1.817}, "bond_order": 0.83, "relaxed_force_constant_N_per_m": 484, "ligand's_intrinsic_charge_e": -0.39}], "angles_degrees": {"F–Mo–F": [90, 180]}, "centre's_charge_e": {"intrinsic": 2.35, "Bader": 3.31}, "dipole_moment_D": 0.0, "highest_filled_level_eV": -12.72, "orbital_gap_eV": 7.16, "zero_point_energy_kJ_per_mol": 38.1, "entropy_at_298_K_J_per_mol_K": 349, "strongest_harmonic_infrared_bands_[cm⁻¹,km/mol]": [[258, 94], [747, 1044]], "atoms_Å": "Mo 0.000 0.000 0.000; F -1.235 -1.276 -0.384; F 1.203 -0.845 -1.068; F 1.235 1.276 0.383; F -1.204 0.845 1.067; F 0.571 -0.980 1.419; F -0.572 0.979 -1.420"}}, {"species": "NH3", "name": "ammonia", "formula": "H3N", "smiles": "N", "spin": "singlet"}, {"species": "MoF5(NH2)", "name": "amidopentafluoromolybdenum", "formula": "H2F5MoN", "spin": "singlet", "starts_relaxed": {"by the learned potential": 24, "by DFT, until clearly higher": 1}, "in_PBE0-D3(BJ)": {"bonds_to_the_centre": [{"ligand": "F", "count": 3, "distances_Å": {"Mo–F": 1.837}, "bond_order": 0.77, "relaxed_force_constant_N_per_m": 426, "ligand's_intrinsic_charge_e": -0.43}, {"ligand": "F", "count": 1, "distances_Å": {"Mo–F": 1.849}, "bond_order": 0.74, "relaxed_force_constant_N_per_m": 412, "ligand's_intrinsic_charge_e": -0.44}, {"ligand": "F", "count": 1, "distances_Å": {"Mo–F": 1.827}, "bond_order": 0.81, "relaxed_force_constant_N_per_m": 421, "ligand's_intrinsic_charge_e": -0.42}, {"ligand": "NH2", "count": 1, "distances_Å": {"Mo–N": 1.913}, "bond_order": 1.18, "relaxed_force_constant_N_per_m": 394, "ligand's_intrinsic_charge_e": -0.08}], "angles_degrees": {"F–Mo–F": [84, 85, 86, 97, 112, 161, 162], "F–Mo–N": [78, 84, 98, 164]}, "centre's_charge_e": {"intrinsic": 2.22, "Bader": 3.14}, "dipole_moment_D": 3.95, "highest_filled_level_eV": -9.61, "orbital_gap_eV": 5.01, "zero_point_energy_kJ_per_mol": 101.9, "entropy_at_298_K_J_per_mol_K": 379, "strongest_harmonic_infrared_bands_[cm⁻¹,km/mol]": [[695, 136], [712, 222], [727, 438], [776, 125], [3557, 115]], "atoms_Å": "Mo 0.000 0.000 0.000; F -0.475 1.709 0.477; F 1.160 0.857 -1.157; F 0.368 -1.476 -1.030; F 1.440 -0.155 1.126; F -1.689 -0.124 -0.684; N -0.771 -0.913 1.494; H -1.746 -1.183 1.516; H -0.260 -1.173 2.325"}}, {"species": "HF", "name": "hydrogen fluoride", "formula": "HF", "smiles": "F", "spin": "singlet"}], "run_times": ["search over shapes, conformers and spins, with the learned potential OrbMol-v2, 4 runs (2 to 9 atoms): 10 to 122 s each on 4 vCPUs (AMD EPYC).", "PBE0-D3(BJ) relaxations and vibrations, in the DFT code, 4 runs (2 to 9 atoms): 4 to 295 s each on 4 vCPUs (AMD EPYC).", "single points in four functionals, with PBE0's charges and bond orders, in the DFT code, 4 runs (2 to 9 atoms): 9 to 67 s each on 4 vCPUs (AMD EPYC).", "PBE0 single points without and with spin–orbit coupling, in the DFT code, 5 runs (2 to 11 atoms): 3 to 10 s each on 4 vCPUs (AMD EPYC).", "CCSD(T) in a triple-zeta basis, and MP2 in a quadruple-zeta one, in the DFT code, 3 runs (7 to 11 atoms): 42 to 132 s each on 16 vCPUs (AMD EPYC).", "CCSD(T) in a triple-zeta basis, and MP2 in a quadruple-zeta one, in the DFT code, 2 runs (2 to 4 atoms): 3 s each on 4 vCPUs (AMD EPYC).", "search for the saddle point, with the learned potential OrbMol-v2 (11 atoms): 137 s on 4 vCPUs (AMD EPYC).", "PBE0-D3(BJ) saddle search and vibrations, in the DFT code (11 atoms): 332 s on 8 vCPUs (AMD EPYC).", "single points in four functionals, with PBE0's charges and bond orders, in the DFT code (11 atoms): 49 s on 8 vCPUs (AMD EPYC)."]}